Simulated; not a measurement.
{"fragment": "AlH(N(CH3)3)", "formula": "AlC3H10N", "face": "Pt(111)", "about": "Part of a network of reactions for the thermal atomic layer deposition of Pt on itself. The slab was cut from the crystal at rev-vdW-DF2's lattice (a = 3.954 Å), and is 6.8 Å thick, with its lowest 50% of atoms held. In rev-vdW-DF2's tests of this slab with Cl, CO and an adatom, a finer k-mesh than the energies' moved an energy of adsorption by up to 0.02 eV (1.5%), a wider cell (where the site was the same) by 0.03 eV (1.7%), and more held layers by 0.04 eV (2.7%), where the percentages are of those energies' mean size.", "method": "Plane-wave PAW DFT. rev-vdW-DF2 made the structures and vibrations, from starts that learned potentials proposed, and r²SCAN+rVV10, optB88-vdW and RPBE are single points on those structures. optB88-vdW is close kin to rev-vdW-DF2, so their agreement shows little, and RPBE has no dispersion, so it binds large fragments too weakly. A star marks what is adsorbed. Each fragment is alone in its cell on a clean face, where a film that grows is crowded and rough. Energies are electronic, with no zero-point energy unless they say so. The slab is Pt76, with its lowest 38 atoms held, in a cell of 1.29 nm² by 25 Å, with a dipole correction. Its k-mesh is 2×2 shifted for structures and 3×3 shifted for energies, which are extrapolated from a Gaussian smearing of 0.2 eV. Each energy had a search for lower electronic states. rev-vdW-DF2's also tested for a magnet, and the other methods have spin only where it found one. Free molecules and solids were relaxed in rev-vdW-DF2 too, in cells and meshes of their own, and each method has one cutoff for them and the slab. Atoms count as bonded within 1.22 times the sum of their covalent radii plus 0.1 Å, and hollows of different stacking aren't told apart. Wavenumbers are with the slab held still, so by the reduced mass the stretch of a bond to one of its atoms is too low, by up to about half where that atom is much the lighter.", "search": "The learned potential PET-MAD relaxed 112 starts, which were made by docking it at random sites. It then tried 96 changes to the lowest. Another learned potential relaxed 144 more starts. DFT relaxed 7 of the proposed structures.", "known_errors": ["Against 9 binding energies of H, O and small molecules on Ru, Rh and Ir, derived from measurements, the mean absolute error was 0.33 eV (29% of the mean size) in rev-vdW-DF2, 0.49 (43%) in r²SCAN+rVV10, 0.33 (29%) in optB88-vdW and 0.29 (25%) in RPBE. In rev-vdW-DF2, all of them were too strong. RPBE's error is mostly that of NH₃ and two alkanes, which it binds too weakly or not at all. In rev-vdW-DF2, 7 differences between them of over 0.2 eV (0.61 on average) were 25% off, and 100% had the right sign. So rev-vdW-DF2 missed our pass mark (0.2 eV and 25%, with differences under 50% off and 85% right in sign). Trends between faces are barely tested. No measured case had a halogen, a precursor or a large ligand, or was on Mo or a compound.", "In all 26 whole reactions that were checked against tabulated enthalpies (of metal halides, carbonyls and RuO₄), all four methods put the way from the gaseous precursor to the film too far uphill, by a mean 1.6 to 1.9 eV a molecule (47% to 57% of the mean size). Their spread doesn't show this error, and how it's shared among the steps is unknown.", "A random 75 early fragments were searched again, about three times as hard and from another seed. In rev-vdW-DF2 that found a state over 0.1 eV lower (3% of a mean formation energy) in 6 of them, by at most 0.8 eV. The larger ones among them had had about 50 to 65 starts on PET-MAD, where later ones have 112."], "first_starts_that_became_something_else_on_PET-MAD": {"Al(N(CH3)3)* + H*": 83}, "formation_energy_eV": {"reaction": "Al(solid) + 3 CH4(g) + NH3(g) → AlH(N(CH3)3)* + 2.5 H2(g)", "rev-vdW-DF2": -0.69, "r²SCAN+rVV10": -0.69, "optB88-vdW": -0.9, "RPBE": 0.99, "range": "1.89 eV, 231% of their mean size (0.21 eV without RPBE)", "signs": "differ, but only by RPBE's"}, "in_rev-vdW-DF2": {"bonded": "Al to 3 Pt", "bonds_to_the_slab_Å": {"Al1–Pt(s)": [2.46, 2.46, 2.65]}, "own_bonds_Å": {"Al1–N6": 2.07, "C2–N6": 1.49, "N6–C7": 1.48, "N6–C11": 1.49, "Al1–H15": 1.61}, "bader_charge_e": 1.5, "bader_charges_e": {"Al1": 2.16, "C2": 0.28, "N6": -1.13, "C7": 0.27, "C11": 0.27}, "work_function_eV": {"clean": 5.95, "with_it": 4.41}, "d_band_centre_of_the_bonded_atoms_when_clean_eV": -2.18, "largest_move_of_a_slab_atom_Å": 0.11, "wavenumbers_cm-1": "3 32 50 109 137 173 225 242 254 285 304 362 408 411 446 498 634 800 976 979 1033 1080 1080 1213 1221 1227 1385 1387 1421 1423 1426 1438 1448 1453 1463 1766 2911 2928 2935 2983 3007 3011 3020 3035 3047", "structure_Å": "Al1 0.00 0.00 1.97; C2 -1.32 -0.42 4.49; H3 -2.27 -0.15 4.00; H4 -1.53 -1.01 5.40; H5 -0.77 0.49 4.75; N6 -0.51 -1.24 3.55; C7 -1.26 -2.48 3.23; H8 -2.21 -2.22 2.75; H9 -1.45 -3.05 4.15; H10 -0.67 -3.10 2.53; C11 0.79 -1.61 4.18; H12 1.37 -2.22 3.48; H13 1.35 -0.70 4.41; H14 0.61 -2.18 5.10; H15 0.56 1.16 2.94; Pt(s) 1.05 -1.20 0.10; Pt(s) 0.71 1.65 0.02; Pt(s) -1.59 -0.05 0.11"}, "doubts": ["Some of these results are doubtful; see the notes after them."], "notes_on_the_results": {"doubts": ["It has a pose 0.56 eV lower in rev-vdW-DF2 that counts as broken, though its Al–H distance is only 2.26 Å, so its energy depends on where a bond is taken to end.", "In DFT 2 of its 7 starts didn't stay whole, and the lowest of those became Al(N(CH3)3)* + H*, so this minimum may be a high and short-lived one, whose energy is no guide to how strongly the face binds it."]}, "run_times": ["a search for a fragment's poses with the learned potential PET-MAD (91 atoms): 699 s on 16 vCPUs (AMD EPYC).", "relaxations with a learned potential, and not DFT (91 atoms): 27 s on one shared H100.", "rev-vdW-DF2 relaxation of a slab, 8 runs (76 to 91 atoms): 85 to 1,244 s each on 16 vCPUs (AMD EPYC, Intel Xeon).", "rev-vdW-DF2 single point on a slab, with a search for lower electronic states, 3 runs (76 to 91 atoms): 26 to 631 s each on 16 vCPUs (AMD EPYC).", "r²SCAN+rVV10 single point on a slab, with a search for lower electronic states, 2 runs (76 to 91 atoms): 201 to 351 s each on 16 vCPUs (AMD EPYC, Intel Xeon).", "optB88-vdW single point on a slab, with a search for lower electronic states, 2 runs (76 to 91 atoms): 87 to 106 s each on 16 vCPUs (AMD EPYC).", "RPBE single point on a slab, with a search for lower electronic states, 2 runs (76 to 91 atoms): 60 to 88 s each on 16 vCPUs (AMD EPYC, Intel Xeon).", "rev-vdW-DF2 force constants of an adsorbate by finite differences in the DFT code, 3 runs (91 atoms): 713 to 1,476 s each on 16 vCPUs (AMD EPYC, Intel Xeon)."]}